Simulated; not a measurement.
{"formula": "Y2Ga3Sn3", "space_group": "Pmmm", "property": "electric field gradients and quadrupole couplings", "method": {"name": "r²SCAN", "program": "dft", "known_error": "In our tests on 74 crystals, 83 quadrupole couplings of various elements lay typically 10% from the measured ones, and within 25% four times in five, though small ones can be far off."}, "notes": ["The gradients are for atoms at rest. Vzz is the tensor's principal value of largest size. A coupling is the size of eQVzz/h, for the isotope's tabulated quadrupole moment Q (Stone, IAEA, INDC(NDS)-0833, 2021). A site's number counts its element's sites in the structure's order.", "Spin–orbit coupling is left out, which can move the gradients at and beside Sn. In our tests it moved some heavy elements' by next to nothing, and Bi's in Bi₂Se₃ by over half.", "The remaining notes are on the crystal's structure and ground state.", "r²SCAN puts grey tin, the reference for Sn, about 0.1 eV per atom too far below white tin, the metal (against the real difference in Mehl et al., arXiv:2010.07168). So a metal's formation energy can be about 0.1 eV too high for each Sn atom, as our fit to measured intermetallics also finds, with a wide scatter. That changes its energy above the hull only where elemental Sn is a competing phase."], "caution": "Some of these results are doubtful; see the notes after them.", "values": {"sites": {"Y": {"Vzz_1e21_V_per_m2": -1.4, "asymmetry": 0.65}, "Ga1": {"Vzz_1e21_V_per_m2": 5.34, "asymmetry": 0.83, "Vzz_axis": "along b", "isotope": "69Ga", "quadrupole_coupling_size_MHz": 22.1, "highest_NQR_line_MHz": 12.2}, "Ga2": {"Vzz_1e21_V_per_m2": 7.53, "asymmetry": 0.12, "Vzz_axis": "along c", "isotope": "69Ga", "quadrupole_coupling_size_MHz": 31.1, "highest_NQR_line_MHz": 15.6}, "Sn1": {"Vzz_1e21_V_per_m2": 14.7, "asymmetry": 0.61}, "Sn2": {"Vzz_1e21_V_per_m2": 13.9, "asymmetry": 0.16}, "Sn3": {"Vzz_1e21_V_per_m2": 12.8, "asymmetry": 0.79}}}, "structure": {"cell": {"a": 4.32, "b": 4.436, "c": 9.445}, "sites": [["Y", "2q", 0, 0, 0.2418], ["Ga", "1b", 0.5, 0, 0], ["Ga", "2t", 0.5, 0.5, 0.2277], ["Sn", "1d", 0.5, 0, 0.5], ["Sn", "1e", 0, 0.5, 0], ["Sn", "1g", 0, 0.5, 0.5]], "relaxed_in": "r²SCAN", "starting_structure": "a calculated one from the Alexandria database"}, "ground_state": {"method": "r²SCAN", "program": "dft", "energy_above_hull_meV_per_atom": 89, "magnetic_order": "none"}, "notes_on_the_results": {"notes": ["By Löwdin's projections, Ga1's p orbital along the axis of Vzz holds 0.58 electrons, and the two across it 0.73 each on average; Ga2's p orbital along the axis of Vzz holds 0.53 electrons, and the two across it 0.72 each on average. These counts move charge from anions to cations, so they compare only between sites with like neighbours, and to about 0.03 electron. In our tests an imbalance of under 0.2 electron followed the gradient poorly.", "At Y, Sn1, Sn2 and Sn3, a coarser mesh of k-points may change the gradient by up to a quarter, or by 0.04 × 10²¹ V/m² where it is small.", "Where the asymmetry is near 1, Vzz's sign and axis say little."]}, "run_times": {"this_property": ["r²SCAN single point with electric field gradients, 2 runs (8 atoms): 13 s (1,100 k-points) and 22 s (2,184 k-points) on 16 vCPUs (AMD EPYC).", "r²SCAN single point (8 atoms, 486 k-points): 31 s on 4 vCPUs (AMD EPYC).", "Together these used 11 vCPU-minutes."]}}